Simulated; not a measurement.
{"formula": "Al3RhS6", "space_group": "R-3", "property": "effective masses", "method": {"name": "r²SCAN without spin–orbit coupling or phonons, as the bare bands' conductivity masses, averaged over each edge's carriers at 300 K", "program": "The DFT code and BoltzTraP2 26.3.1", "known_error": "We have no test on the edges of a gap that may lie between d levels, whose masses depend strongly on the functional."}, "notes": ["A carrier's mass is the harmonic mean over directions.", "The distance to the next band is the least at one k-point, among the states within 0.1 eV of the edge.", "Coordinates of k are in the reciprocal axes of the conventional cell.", "The remaining notes are on the crystal's structure and ground state.", "The gap in r²SCAN is typically 20 to 30% too narrow, by our tests."], "caution": "Some of these results are doubtful; see the notes after them.", "values": {"electron_mass_mₑ": 0.81, "electron_masses_by_direction_mₑ": {"in the ab plane": 0.78, "along c": 0.87}, "electron_density_of_states_mass_mₑ": 2.6, "effective_density_of_conduction_states_at_300_K_per_cm3": 1e+20, "conduction_bottom_at": "near k = (0.37, −0.23, 1.17)", "distance_to_the_next_conduction_band_eV": 0.35, "hole_mass_mₑ": 2.8, "hole_masses_by_direction_mₑ": {"in the ab plane": 2.5, "along c": 3.5}, "hole_density_of_states_mass_mₑ": 9.6, "effective_density_of_valence_states_at_300_K_per_cm3": 7.4e+20, "valence_top_at": "near k = (0.55, −0.46, 0.67)", "distance_to_the_next_valence_band_eV": 0.05}, "structure": {"cell": {"a": 6.007, "c": 16.823}, "sites": [["Al", "3a", 0, 0, 0], ["Al", "6c", 0, 0, 0.3194], ["Rh", "3b", 0, 0, 0.5], ["S", "18f", 0.0122, 0.3204, 0.5883]], "relaxed_in": "r²SCAN", "starting_structure": "a calculated one from the Alexandria database"}, "ground_state": {"method": "r²SCAN", "program": "dft", "energy_above_hull_meV_per_atom": 81, "magnetic_order": "none"}, "notes_on_the_results": {"notes": ["HSE06 puts the valence top at Γ, so the holes' masses may differ from these."]}, "run_times": {"this_property": ["r²SCAN single point with band energies, 2 runs (10 atoms, 4×4×4 k-mesh): 5 s (bands at 2 k-points) and 10 s (bands at 60 k-points) on 4 vCPUs (AMD EPYC).", "r²SCAN single point with band energies, 4 runs (10 atoms, 4×4×4 k-mesh): from 6 s (bands at 271 k-points) to 9 s (bands at 320 k-points) on 16 vCPUs, summing to 30 s.", "BoltzTraP2, band interpolation and Boltzmann transport (10 atoms, 5 bands, 558 irreducible k-points): 11 s on 4 vCPUs (AMD EPYC).", "Together these used 9.7 vCPU-minutes."]}}